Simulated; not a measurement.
{"formula": "H2TeCl6", "space_group": "C2/c", "property": "effective masses", "method": {"name": "r²SCAN+rVV10 without spin–orbit coupling or phonons, as the bare bands' conductivity masses, averaged over each edge's carriers at 300 K", "program": "The DFT code and BoltzTraP2 26.3.1"}, "notes": ["A carrier's mass is the harmonic mean over directions.", "The distance to the next band is the least at one k-point, among the states within 0.1 eV of the edge.", "Spin–orbit coupling on its heavy atoms can change the masses markedly.", "Coordinates of k are in the reciprocal axes of the conventional cell.", "The remaining notes are on the crystal's structure and ground state.", "The gap of a halide in r²SCAN+rVV10 is typically 25 to 35% too narrow, by our tests.", "With spin–orbit coupling a gap in r²SCAN+rVV10 is usually too narrow, so it needn't be nearer the real one than the gap without."], "caution": "Some of these results are doubtful; see the notes after them.", "values": {"electron_mass_mₑ": 4.6, "electron_masses_by_direction_mₑ": {"along b": 4.2, "at 25° from [101]": 4.7, "at 12° from [10−1]": 5.0}, "electron_density_of_states_mass_mₑ": 4.6, "effective_density_of_conduction_states_at_300_K_per_cm3": 2.5e+20, "conduction_bottom_at": "zone-boundary point k = (1, 0, 0)", "distance_to_the_next_conduction_band_eV": 0.0, "hole_mass_mₑ": 2.7, "hole_masses_by_direction_mₑ": {"at 9° from the normal to the ab plane": 2.1, "at 9° from a": 2.6, "along b": 4.0}, "hole_density_of_states_mass_mₑ": 3.2, "effective_density_of_valence_states_at_300_K_per_cm3": 1.4e+20, "valence_top_at": "zone-boundary point k = (1, 0, 0)", "distance_to_the_next_valence_band_eV": 0.25}, "structure": {"cell": {"a": 12.496, "b": 11.356, "c": 6.318, "beta": 101.66}, "sites": [["H", "8f", 0.1257, 0.0197, 0.3056], ["Te", "4e", 0, 0.6082, 0.25], ["Cl", "8f", 0.115, 0.2521, 0.639], ["Cl", "8f", 0.1246, 0.4094, 0.1222], ["Cl", "8f", 0.1305, 0.0844, 0.1391]], "relaxed_in": "r²SCAN+rVV10", "starting_structure": "a calculated one from the Alexandria database"}, "ground_state": {"method": "r²SCAN+rVV10", "program": "dft", "energy_above_hull_meV_per_atom": 21, "magnetic_order": "none"}, "notes_on_the_results": {"on_the_method": {"known_error": "We have no test on bands as narrow as its electrons', whose masses depend strongly on the functional, and whose real carriers often hop as small polarons, while in our tests the holes' masses of nine semiconductors were 13% off HSE06's."}}, "run_times": {"this_property": ["r²SCAN+rVV10 single point with band energies, 5 runs (18 atoms, 24 k-points): from 9 s (bands at 254 k-points) to 16 s (bands at 320 k-points) on 16 vCPUs, summing to 58 s.", "BoltzTraP2, band interpolation and Boltzmann transport (18 atoms, 6 bands, 548 irreducible k-points): 5 s on 4 vCPUs (AMD EPYC).", "Together these used 16 vCPU-minutes."]}}